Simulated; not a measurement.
{"property": "binding of a point defect to a dislocation", "host": "SiC", "host_structure": "zinc-blende", "dislocation": "90° Shockley partial", "burgers_vector": "1/6⟨112⟩, 1.78 Å long", "line": "⟨110⟩", "glide_plane": "{111}", "core": "Si core", "form": "glide set, with the double-period reconstruction", "defect": "Mg in place of Si", "series": ["Substitutes for Si, and its vacancy, at the 90° Shockley partial (Si core; double period) in 3C-SiC, by defect", "Mg in place of Si at the dislocations of 3C-SiC, by dislocation"], "definition": "The defect's energy in the perfect crystal less that at its best place found at the core, each over the same cell without it, so that a positive value means attraction. The defect is defined by the atoms added and removed, and may take any shape. The main value has the Fermi level at the middle of each method's own gap, and on each side the charge that HSE06 makes stable there, among those found. The cores' own bands keep their filling.", "cell": "A periodic cell of 576 atoms, 12.3 Å long along the line, has two straight dislocations of opposite sign, joined by a ribbon of intrinsic stacking fault. Each lies 15 Å from the nearest other, and the cell was strained to cancel its mean stress, except along the line. The two cores are chemically unlike. One dislocation takes the defect.", "method": "Plane-wave PAW DFT in our DFT code, at 0 K, with no vibrations or spin–orbit coupling. Every run has a cutoff of 330 eV (the middle of its fade, and below the program's default for many elements) and Gaussian smearing of 0.01 eV. r²SCAN relaxed the structures, at its own lattice. The values in HSE06 and a dielectric-dependent r²SCAN hybrid (15.3% exact exchange, which is 1/ε∞ in r²SCAN) are single points on those. Each supercell's energy follows our DFT code's search for lower electronic states, magnetic ones included. The reference is a perfect supercell of 576 atoms with the same length along the line. Forces are under 0.02 eV/Å, at the k-point (¼, ¼, ¼). Charged cells have Kumagai and Oba's correction, with r²SCAN's static permittivity (a mean of 9.8), and the two cells are aligned by the potential at the atoms farthest from the cores. A charge counts only where our own test finds its carriers bound to the defect, and not spread through the cell or along a core. A carrier that only a hybrid's own relaxation would trap is missed.", "search": "At the core the learned potential PET-MAD made 64 relaxations, from unlike sites and from random leaps. At each charge of the main search another learned potential relaxed 44 starts. DFT relaxed 26 structures: the lowest of those and some sites picked for their strain or bonding, and at other charges its own lowest and some with a bond opened. The perfect crystal was searched likewise, with 7 in DFT.", "known_errors": "This kind of calculation missed its small check against measurements. In Si, r²SCAN binds neutral O 44% and neutral B 90% more strongly than measured, and neutral Au 53% more weakly, though measurements average over sites. A weaker check of sites, mostly against images of nitride alloys, passed with 9 of 10: in eight cases in GaN, AlN and diamond (four from one experiment) r²SCAN puts the solute on the observed side of the core, as its size alone would, and in GaN it picks the dislocation that gathers more Al, but not the one that gathers more Mg. Binding energies in other hosts, and the charge levels, are unchecked. In 15 repeats, a cell with 1.8 times the atoms changed r²SCAN's binding by 0.025 eV (3%) on average, and by up to 0.08 eV (20%) for a charged dopant in GaAs. In 5, a longer line changed it by 0.016 eV (1%) on average. In 29 random cases, two searches from different seeds, one twice as wide and neither with exchanges of atoms, gave main values within 0.05 eV in 25. For a vacancy and an interstitial in SiC they differed by 0.6 and 0.7 eV (19 and 66%). In 6 cases the energy at some charge differed by over 0.1 eV, so the other charges and the levels are less sure. On 67 bindings in 14 semiconductors, r²SCAN in VASP differed by 0.024 eV (2%) on average, and at most by 0.18 eV (43%), for Cu in InP. That leaves out five in which VASP ended in another spin state, and those in which it gave no value. In 58 tests of r²SCAN, PBEsol and RPBE on small cells, these settings gave forces within 0.5% of those at 600 eV with the default cores.", "charge": {"at_the_core": 0, "in_the_perfect_crystal": -1}, "binding_energy_eV": {"r²SCAN": 2.54, "HSE06": 2.81, "dielectric-dependent r²SCAN hybrid": 2.69}, "agreement": "All find attraction. They span 0.27 eV, or 10% of their mean size.", "by_charge": {"+3": {"r²SCAN at the core": "3 C at 2.02–2.04 Å, 1.0 μB, but not stable while the clean core is neutral, so the core itself may hold these carriers", "r²SCAN in the perfect crystal": "not calculated"}, "+2": {"r²SCAN at the core": "3 C at 2.03–2.04 Å, 0.0 μB", "r²SCAN in the perfect crystal": "leaves holes in a band"}, "+1": {"r²SCAN at the core": "3 C at 2.04–2.05 Å, 1.0 μB", "r²SCAN in the perfect crystal": "4 C at 2.12 Å, 3.0 μB", "binding_eV": {"r²SCAN": 3.32, "HSE06": 3.59}}, "0": {"r²SCAN at the core": "3 C at 2.04–2.05 Å, 0.0 μB", "r²SCAN in the perfect crystal": "4 C at 2.06–2.15 Å, 2.0 μB", "binding_eV": {"r²SCAN": 2.88, "HSE06": 3.13}}, "−1": {"r²SCAN at the core": "3 C at 2.05–2.06 Å, 1.0 μB", "r²SCAN in the perfect crystal": "4 C at 2.06–2.17 Å, 1.0 μB", "binding_eV": {"r²SCAN": 1.74, "HSE06": 1.87}}, "−2": {"r²SCAN at the core": "4 C at 2.12–2.16 Å, 0.0 μB", "r²SCAN in the perfect crystal": "4 C at 2.08 Å, 0.0 μB", "binding_eV": {"r²SCAN": 1.27, "HSE06": 1.3}}}, "charge_levels": {"about": "Transitions between the charges that count, in eV above the perfect crystal's valence edge, so with no shallow, hydrogen-like ones. HSE06 has only the charges that r²SCAN makes stable, or nearly so, in or near its gap, at the core or in the crystal. The core's are given only within the window in which the clean core stays neutral, as judged by the clean array's bands and by opening a bond to trap two carriers.", "r²SCAN": {"crystal's_gap": 1.72, "in_the_perfect_crystal": {"+1/0": 0.21, "0/−1": 0.53, "−1/−2": 1.0}, "window": [0.52, 1.72], "at_the_core": {"+1/0": 0.66, "0/−2": 1.57}, "binding_eV_with_the_Fermi_level_at_the_window's_ends": [3.01, 1.27]}, "HSE06": {"crystal's_gap": 2.23, "in_the_perfect_crystal": {"+1/0": 0.48, "0/−1": 0.8, "−1/−2": 1.29}, "window": [0.64, 2.23], "at_the_core": {"+2/+1": 0.94, "+1/0": 0.94, "0/−2": 1.96}, "binding_eV_with_the_Fermi_level_at_the_window's_ends": [3.73, 1.3]}}, "by_place": {"about": "r²SCAN's binding at each unlike place that it relaxed, with the charge 0 there and in the perfect crystal.", "columns": ["x from the core's middle (Å)", "y", "the clean site's volume (% over the crystal's)", "nearest atoms", "binding (eV)"], "rows": [[-0.2, 0.7, 10.9, "3 C at 2.04–2.05 Å, with 0 μB, for 2 in the crystal", 2.88], [-0.4, 0.7, 11.7, "3 C at 2.03–2.05 Å, with 0 μB, for 2 in the crystal", 2.87], [-2.6, 0.6, 13.0, "3 C at 2.02–2.08 Å, with 0 μB, for 2 in the crystal", 2.47], [2.0, 0.7, 13.9, "3 C at 2.02–2.07 Å, with 0 μB, for 2 in the crystal", 2.28], [-0.3, -1.9, 9.2, "4 C at 2.09–2.23 Å, with 0 μB, for 2 in the crystal", 1.56], [-1.2, 3.2, -5.2, "4 C at 2.04–2.08 Å, with 0 μB, for 2 in the crystal", 0.55], [6.8, -7.0, 0.2, "4 C at 2.07–2.14 Å", 0.06, "between the dislocations"]]}, "structures_in_r²SCAN": {"about": "Of the main states. Atoms are given in Å from the guest, with z along the line, and at the core y normal to {111}. The crystal's nearest neighbours are 1.89 Å apart. A Löwdin charge depends on its basis, and suits only a comparison of the two places.", "clean_core": {"period_ang": 6.16, "in_6.16_ang_of_line": {"rings_of_3_4_5_or_7_atoms": {"5": 4, "7": 8}, "atoms_without_their_four_usual_neighbours": {"Si bonded to 3 C and 1 Si": 4}}, "shortest_and_longest_bonds_ang": {"Si–C": [1.84, 2.04], "Si–Si": [2.34, 2.34]}, "least_and_greatest_bond_angle_deg": [94, 134]}, "at_the_core": {"ang_from_the_core's_middle": 0.7, "side": "the extra half-plane's (compressed)", "clean_site's_Voronoi_volume_percent_over_the_crystal's": 10.9, "clean_site's_neighbours": {"C": 3, "Si": 1}, "electron's_potential_energy_at_the_clean_site_over_the_far_atoms'_eV": 0.28, "nearest_atoms": "3 C at 2.04–2.05 Å", "ang_off_its_site": 0.64, "host_atoms_that_moved_over_0.3_bonds": 0, "Lowdin_charge_e": 1.57, "moment_added_to_the_cell_muB": 0.0, "atoms": ["Mg 0.00 0.00 0.00", "C -0.82 -0.80 1.69", "C -0.09 2.04 -0.07", "C 0.28 -0.66 -1.92", "Si 2.19 0.01 -1.62", "Si 0.23 0.12 2.78", "Si 2.34 0.15 1.65", "Si -2.46 -0.03 1.55", "Si -0.27 -2.54 1.50", "C 2.92 -0.64 0.00", "Si -0.03 -2.49 -1.68", "Si -2.57 0.08 -1.60", "Si 1.63 2.56 -0.06", "Si -0.95 2.56 1.44", "Si -0.91 2.52 -1.62", "C 0.80 -3.09 -0.06", "C -3.22 -0.67 -0.06"]}, "in_the_perfect_crystal": {"nearest_atoms": "4 C at 2.06–2.17 Å", "ang_off_its_site": 0.03, "host_atoms_that_moved_over_0.3_bonds": 0, "Lowdin_charge_e": 1.55, "moment_added_to_the_cell_muB": 1.0, "guest's_Hirshfeld_moment_muB": 0.06, "charge_correction_eV": 0.09, "atoms": ["Mg 0.00 0.00 0.00", "C -1.94 -0.71 -0.04", "C 0.03 2.06 -0.04", "C 1.01 -0.71 1.66", "C 1.03 -0.73 -1.77", "Si 0.04 -0.02 3.05", "Si -2.66 -0.03 1.49", "Si -0.86 2.52 1.49", "Si -2.67 -0.02 -1.55", "Si -0.87 2.53 -1.55", "Si -1.79 -2.52 -0.02", "Si 1.78 2.53 -0.02", "Si 2.69 -0.02 1.54", "Si 0.92 -2.53 1.54", "Si 0.00 0.00 -3.12", "Si 2.72 0.00 -1.56", "Si 0.91 -2.56 -1.56"]}}, "run_times": ["r²SCAN relaxation of the host alone in the dipole's cell, with a search for lower electronic states, in our DFT code (576 atoms): 19 s on one H100.", "a search of a defect's sites and shapes, with the learned potential PET-MAD, 2 runs (576 atoms): 223 to 367 s each on 16 vCPUs (AMD EPYC).", "r²SCAN relaxation of the defect in the dipole's cell, with a search for lower electronic states, in our DFT code, 26 runs (576 atoms): 20 to 112 s each on one H100.", "relaxations with a learned potential, and not DFT, 11 runs (576 atoms): 4 to 12 s each on one shared H100.", "r²SCAN relaxation of the host after the guest has left, in the dipole's cell, with a search for lower electronic states, in our DFT code, 4 runs (576 atoms): 24 to 38 s each on one H100.", "HSE06 single point of the defect in the dipole's cell, with a search for lower electronic states, in our DFT code, 6 runs (576 atoms): 33 to 46 s each on one H100.", "HSE06 single point of the host alone in the dipole's cell, with a search for lower electronic states, in our DFT code (576 atoms): 29 s on one H100.", "r²SCAN relaxation of carriers that the clean core traps, in the dipole's cell, with a search for lower electronic states, in our DFT code, 2 runs (576 atoms): 20 to 21 s each on one H100.", "HSE06 single point of carriers that the clean core traps, in the dipole's cell, with a search for lower electronic states, in our DFT code (576 atoms): 29 s on one H100.", "dielectric-dependent r²SCAN hybrid single point of the defect in the dipole's cell, with a search for lower electronic states, in our DFT code (576 atoms): 49 s on one H100.", "dielectric-dependent r²SCAN hybrid single point of the host alone in the dipole's cell, with a search for lower electronic states, in our DFT code (576 atoms): 43 s on one H100.", "r²SCAN relaxation of the host alone in the perfect supercell, with a search for lower electronic states, in our DFT code (576 atoms): 245 s on 16 vCPUs (AMD EPYC).", "r²SCAN relaxation of the defect in the perfect supercell, with a search for lower electronic states, in our DFT code, 7 runs (576 atoms): 25 to 104 s each on one H100.", "HSE06 single point of the defect in the perfect supercell, with a search for lower electronic states, in our DFT code, 4 runs (576 atoms): 34 to 61 s each on one H100.", "HSE06 single point of the host alone in the perfect supercell, with a search for lower electronic states, in our DFT code (576 atoms): 29 s on one H200.", "dielectric-dependent r²SCAN hybrid single point of the defect in the perfect supercell, with a search for lower electronic states, in our DFT code (576 atoms): 47 s on one H100.", "dielectric-dependent r²SCAN hybrid single point of the host alone in the perfect supercell, with a search for lower electronic states, in our DFT code (576 atoms): 36 s on one H200."]}